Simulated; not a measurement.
{"formula": "CuAg7", "space_group": "R-3m", "property": "orbital make-up of the electronic states", "method": {"name": "r²SCAN, with Löwdin's projections of the states", "program": "our DFT code", "known_error": "In our tests on 61 crystals, our DFT code and VASP agreed within 0.05 eV on a centre and 1 point on a share nine times in ten, but another choice of orbitals often changes a share by 10 to 60% of itself, and typically moves a centre by 0.1 eV, or by 0.3 for an early metal's d and 0.7 for a metal's p."}, "notes": ["Our DFT code projects the states on free atoms' orbitals, made orthogonal by Löwdin's method, and our own script averages over energy, so counts and shares are approximate.", "A shell's centre is the mean energy of the middle 80% of its filled states, over all its element's atoms, and its marks are the means around their 10% and 90% points. Its count includes its share of the bonds, so a formally empty shell has one too.", "Energies are from the Fermi level, and states are counted down to −12 eV. A shell may have gaps between its marks, so its centre is a mean and needn't be a level. Weight in a distant band can pull a mark far out, and the centre too.", "Densities of states are of both spins, and are converged to about 5%, except beside narrow peaks and in dips. Those at the Fermi level are averaged over about 0.1 eV, so beside a steep edge they take in its tail."], "caution": "Some of these results are doubtful; see the notes after them.", "values": {"filled_shells": {"Cu 3d": {"electrons_per_atom": 9.8, "centre_eV": -2.46, "lower_mark_eV": -3.9, "upper_mark_eV": -1.9}, "Ag 4d": {"electrons_per_atom": 9.9, "centre_eV": -4.82, "lower_mark_eV": -6.2, "upper_mark_eV": -3.4}}, "states_at_the_fermi_level_per_eV_per_atom": 0.26, "mean_states_per_eV_per_atom_in_ranges_from_the_fermi_level": {"−1.5 to 0 eV": 0.25, "−0.3 to 0 eV": 0.26, "0 to 0.3 eV": 0.26, "0 to 1.5 eV": 0.26}, "shares_at_the_fermi_level_percent": {"Ag 4d": 13, "Cu 3d": 4, "the rest": 83}, "states_at_the_fermi_level_per_eV_per_atom_of_its_element": {"Cu 3d": 0.087, "Ag 4d": 0.038}}, "structure": {"cell": {"a": 2.878, "c": 55.514}, "sites": [["Cu", "3a", 0, 0, 0], ["Ag", "3b", 0, 0, 0.5], ["Ag", "6c", 0, 0, 0.1237], ["Ag", "6c", 0, 0, 0.2526], ["Ag", "6c", 0, 0, 0.3711]], "relaxed_in": "r²SCAN", "starting_structure": "a calculated one from the Open Quantum Materials Database"}, "ground_state": {"method": "r²SCAN", "program": "our DFT code", "energy_above_hull_meV_per_atom": 43, "magnetic_order": "none"}, "notes_on_the_results": {"notes": ["Within 1.5 eV of the Fermi level the density of states, per eV and atom and averaged over about 0.1 eV, is highest (0.27) at −0.05 eV. Within 1.5 eV of the Fermi level it is lowest (0.24) at +1.25 eV.", "The rest of the states lies in shells that aren't named, such as most elements' outer s, or in no orbital, as between the atoms. At the Fermi level it is so large that the named shells are a poor description. Most metals' empty p shells aren't projected on, so their neighbours' counts and shares take in part of that weight.", "The remaining notes are on the crystal's structure and ground state.", "Another structure of this formula, one from OQMD in space group P4/mmm, lies 10 meV per atom below the crystal."]}, "run_times": {"this_property": ["Our DFT code, r²SCAN single point with density of states (8 atoms, 14×14×14 k-mesh, 26×26×26 k-mesh for the density of states): 1.9 min on 16 vCPUs (Intel Xeon)."]}}